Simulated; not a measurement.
{"formula": "NbCuIn", "space_group": "I4mm", "property": "Bader charges", "method": {"name": "r²SCAN, with Bader's analysis of the density", "program": "our DFT code", "known_error": "In our tests on over 100 crystals, our DFT code's and VASP's mean charges of an element differed by 0.01 e in the median, and by about 0.3 e at most, in perchlorates, where our DFT code's match a calculation with all the electrons."}, "notes": ["A Bader charge is not an oxidation state: in a salt it's usually smaller, and in an alloy it also counts how the atoms share the space.", "Our own script averages the atoms' charges, and gives any maximum of the density on a bond between two like atoms of a non-metal or metalloid to those atoms.", "Electrons between the atoms, as in an electride, count as an atom's unless the density has a maximum there."], "structure": {"cell": {"a": 2.985, "c": 11.296}, "sites": [["Nb", "2a", 0, 0, 0], ["Cu", "2a", 0, 0, 0.3482], ["In", "2a", 0, 0, 0.6929]], "relaxed_in": "r²SCAN", "starting_structure": "a calculated one from the Alexandria database"}, "values": {"mean_charges_e": {"Nb": 0.66, "Cu": -0.53, "In": -0.13}, "mean_basin_volumes_Å3": {"Nb": 16.6, "Cu": 14.6, "In": 19.1}}, "ground_state": {"method": "r²SCAN", "program": "our DFT code", "energy_above_hull_meV_per_atom": 66, "magnetic_order": "none"}, "run_times": {"this_property": ["Our DFT code, r²SCAN single point with Bader charges (3 atoms, 4,096 k-points): 43 s on 4 vCPUs (Intel Xeon)."]}}